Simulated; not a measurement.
{"formula": "Li(NH3)I", "space_group": "Cmc2_1", "property": "lattice thermal conductivity", "of": {"temperature_K": 300}, "method": {"name": "the phonons' Boltzmann equation with three-phonon, four-phonon and isotope scattering, and wave-like tunnelling between branches, on forces from r²SCAN+rVV10", "program": "The DFT code, phono3py 4.13 and FourPhonon 1.3, with our own scripts for the force constants", "known_error": "In our tests near 300 K, some in PBEsol, crystals that were too anharmonic for this method or had imaginary modes came out at 0.3 to 4 times the measured value."}, "notes": ["The crystal is taken as perfectly ordered, and any mixing of its elements on one kind of site, as in a solid solution, would usually lower the conductivity, and greatly if their masses differ widely.", "Wavevectors q are in the reciprocal axes of the conventional cell.", "The values leave out spin–orbit coupling.", "The remaining notes are on the crystal's structure and ground state.", "The gap in r²SCAN+rVV10 is typically 20 to 30% too narrow, by our tests.", "With spin–orbit coupling a gap in r²SCAN+rVV10 is usually too narrow, so it needn't be nearer the real one than the gap without."], "caution": "Some of these results are doubtful; see the notes after them.", "values": {"conductivity_W_per_m_K": null}, "structure": {"cell": {"a": 4.523, "b": 14.207, "c": 5.894}, "sites": [["Li", "4a", 0, 0.1739, 0], ["N", "4a", 0, 0.0726, 0.235], ["H", "4a", 0, 0.1023, 0.3921], ["H", "8b", 0.179, 0.0292, 0.2305], ["I", "4a", 0, 0.3468, 0.2243]], "relaxed_in": "r²SCAN+rVV10", "starting_structure": "a calculated one from the Materials Project"}, "ground_state": {"method": "r²SCAN+rVV10", "program": "dft", "energy_above_hull_meV_per_atom": 0, "magnetic_order": "none"}, "notes_on_the_results": {"notes": ["The conductivity isn't settled, since at 300 K the calculated widths of its phonons are on average 99.8% of their frequencies, counting none as over 100%, and we trust this perturbation theory only up to 8%. Without four-phonon scattering, whose calculated rates are unsure once they are so high, the mean width would be 12.8%. The fitted force constants give no imaginary phonon.", "Much of the heat would pass by tunnelling between modes, which this method overestimates in a crystal of weakly bound layers, chains or molecules. The solution itself came to 0.53 W/(m K), as a mean over directions. That and the figures below may be far off, and count as no values. In our tests, crystals that were too anharmonic mostly came out at 0.4 to 0.9 times their measured conductivities, but CuI at 4 times. The force constants were fitted to the forces in 118 randomly displaced supercells, with Born charges found by perturbation theory with r²SCAN.", "By direction, the solution came to 0.65 W/(m K) along a, 0.48 along b and 0.47 along c. The lowest isn't settled, since much of it is tunnelling between modes, which this method overestimates across weakly bound layers or chains.", "The heat capacity is 1.56 MJ/(m³ K). In displacements as large as classical thermal motion's, the cubic forces are 21% of the harmonic ones. The strongest bonds set that figure, which says little of a loosely held atom. Over all the modes, most of which carry little heat, the phonons' widths are on average 99.8% of their frequencies, and would be 12.8% without four-phonon scattering. Four-phonon collisions make 94% of the scattering of those that carry the heat.", "Half of the heat is carried by phonons below 24 cm⁻¹, and nine tenths below 42, in a spectrum that reaches 3528 and whose widest gap runs from 1668 to 3416. Half is carried by free paths of over 0.94 nm, in modes that hold 0.03% of the heat capacity. Half is carried by phonons that are faster than 2.5 km/s, and half by those that live longer than 0.41 ps. These medians follow whichever modes still carry the heat, so more scattering can raise them.", "By frequency, 36% of the heat is carried below 20 cm⁻¹, and from there, in steps of 10 cm⁻¹, the shares are 43, 10, 2 and 6%, with 4% above 60. By branch, counted from the lowest at each wavevector, the first 6 carry 7, 1, 83, 0, 5 and 3%, and the other 30 together 2%.", "These are the 8 modes with the largest shares of the heat on this mesh of 702 wavevectors, each with its number of equivalent wavevectors, its frequency, speed and lifetime, and their joint share: branch 3 at q = (0, 0, 1/9), ×2, 16 cm⁻¹, 2.5 km/s, 1.2 ps, 33.0%; branch 3 at q = (0, 1/3, 0), ×2, 24 cm⁻¹, 2.9 km/s, 0.45 ps, 21.5%; branch 3 at q = (0, 1/3, 1/9), ×4, 28 cm⁻¹, 2.4 km/s, 0.35 ps, 18.1%; branch 3 at q = (0, 0, 2/9), ×2, 31 cm⁻¹, 2.1 km/s, 0.40 ps, 5.8%; branch 3 at q = (0, 1/3, 2/9), ×4, 36 cm⁻¹, 1.7 km/s, 0.16 ps, 2.9%; branch 1 at q = (0, 0, 2/9), ×2, 18 cm⁻¹, 1.4 km/s, 0.34 ps, 2.1%; branch 1 at q = (0, 2/3, 1/9), ×4, 23 cm⁻¹, 1.1 km/s, 0.16 ps, 1.2%; branch 5 at q = (0, 2/3, 1/9), ×4, 51 cm⁻¹, 1.1 km/s, 0.14 ps, 1.2%. The modes nearest Γ also stand for the longer waves that the mesh misses, so their shares, and those of the lowest frequencies, depend on the mesh. The four-phonon rates are sampled at random, so the lifetime and share of a mode that is scattered mostly that way can be far off.", "It would be 74% higher without four-phonon scattering, the same with one isotope of each element, and the same by relaxation times, which treat every collision as resisting the flow. Tunnelling between modes gives 100% of it, or 0.53 W/(m K), which is left out of the shares of the heat above. In grains of 100 nm, whose walls scatter every phonon, it is 0.53 W/(m K), or 100% as much. That includes 0.53 W/(m K) of tunnelling, which was calculated again with the walls' scattering added to the modes' widths. Of the heat in those grains, tunnelling aside, half is carried below 24 cm⁻¹ and nine tenths below 46, and the lowest three branches carry 90%. Tunnelling isn't calculated again for the mean values without four-phonon scattering and with one isotope of each element, but is held at 0.53 W/(m K).", "By the fitted force constants, the lowest optical mode at Γ is 48 cm⁻¹, moving the atoms mostly along a, with 93% of its kinetic energy on I; and the lowest mode of the waves that double the cell, at q = (1/2, 1/2, 1/2), is 24 cm⁻¹, with 83% of its kinetic energy on I. Under 40 cm⁻¹ the fit can be off by tens of cm⁻¹, and can hide a weak instability. A mode can be low because its atoms are heavy, so these shares needn't show which atom is held most loosely.", "At 300 K its phonons are strongly damped. Heat then also shifts their frequencies, which is left out, and can change the value by a third or more. The widths and the four-phonon share may be too high, and the conductivity too low, since the crystal has stiff bonds, with phonons up to 3528 cm⁻¹, and where such bonds swing, as in a molecular ion, this method can overstate four-phonon scattering. Hydrogen's zero-point motion is large, and its effect on the force constants is left out. In our test, r²SCAN gave LiH 1.5 times its measured conductivity, and NaH 3 times a pressed pellet's.", "In its harmonic spectrum, by frozen waves, a mode at Γ or on the zone's boundary is too soft, beside the calculation's noise, to be sure of its frequency or that it's real.", "The remaining notes are on the crystal's structure and ground state.", "The crystal's relaxation began in space group P2_1 with 12 atoms in the primitive cell, and ended within 0.03 Å of the higher symmetry of space group Cmc2_1."]}, "run_times": {"this_property": ["Drawing of randomly displaced supercells: 2 s on 4 vCPUs (AMD EPYC).", "r²SCAN+rVV10 single point, 30 runs: from 8 s (36 atoms, 2×2×2 k-mesh) to 15 s (48 atoms, 4 k-points) on 4 vCPUs (AMD EPYC), summing to 6.2 min.", "r²SCAN+rVV10 single point, 92 runs: from 5 s (36 atoms, 12 k-points) to 11 s (60 atoms, 2×2×2 k-mesh) on 16 vCPUs (AMD EPYC), summing to 12 min.", "r²SCAN DFPT permittivity and Born charges with their ground state (12 atoms, 54 k-points, further k-points of its own for the field's response): 9 s on 16 vCPUs (AMD EPYC).", "phono3py and FourPhonon, phonon Boltzmann transport with three-phonon scattering and randomly sampled four-phonon processes, after a fit of force constants to given forces (12 atoms, 702 three-phonon q-points): 4.5 min on 16 vCPUs (AMD EPYC).", "Together these used 4.9 vCPU-hours."]}}